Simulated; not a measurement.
{"formula": "C18H34MnN4O14", "space_group": "P-1", "property": "magnetic ordering temperature, exchange couplings and magnons", "method": {"name": "r²SCAN+rVV10 fit to collinear orders' energies, with a classical Monte Carlo", "program": "The DFT code and UppASD 6.0.2", "known_error": "On insulators in our tests, it came within a quarter of the measured ordering temperature for 8 of 17, and was mostly too high."}, "notes": ["These values belong to the calculated collinear order, which may well not be the real one, and another order would have others.", "The couplings are from the energies of collinear orders, with the relaxed crystal held. 14 runs were made, in cells of up to 142 atoms. The k-meshes have 8 to 12 points.", "The model leaves out anisotropy, which can hold a collinear order against a small gain.", "The Curie–Weiss temperature is much rougher than an ordering temperature, and can have the wrong sign where couplings compete.", "A coupling's neighbours are the number of such pairs that an atom of its first site has, on average.", "With the same couplings, quantum spins S would have mean-field and Curie–Weiss temperatures (S + 1)/S times as large as these classical ones.", "For Cr, Mn, Fe and Ni, r²SCAN's couplings are about 1.2 to 2.2 times too strong (judging by Alaei et al., arXiv:2504.15764). Classical spins order too low, which partly hides that in the temperature.", "The remaining notes are on the crystal's structure and ground state.", "Without a U, the gap in r²SCAN+rVV10 of a compound with moments on an open d shell can be several times too narrow.", "r²SCAN+rVV10 can choose the wrong magnetic order, or give one to a crystal that really has none."], "caution": "Some of these results are doubtful; see the notes after them.", "structure": {"cell": {"a": 7.354, "b": 9.079, "c": 10.264, "alpha": 92.57, "beta": 93.94, "gamma": 112.63}, "sites": [["N", "2i", 0.1835, 0.9681, 0.3709], ["N", "2i", 0.2545, 0.1927, 0.5125], ["H", "2i", 0.0755, 0.6629, 0.9356], ["H", "2i", 0.1146, 0.7693, 0.2433], ["H", "2i", 0.1375, 0.5092, 0.1207], ["H", "2i", 0.1444, 0.0286, 0.2981], ["H", "2i", 0.1908, 0.6079, 0.4153], ["H", "2i", 0.1803, 0.5995, 0.6836], ["H", "2i", 0.233, 0.2541, 0.4352], ["H", "2i", 0.3288, 0.9112, 0.0537], ["H", "2i", 0.3203, 0.2548, 0.6004], ["H", "2i", 0.3269, 0.0163, 0.6917], ["H", "2i", 0.3508, 0.7796, 0.7689], ["H", "2i", 0.3665, 0.6593, 0.9922], ["H", "2i", 0.3968, 0.0922, 0.0199], ["H", "2i", 0.3933, 0.4112, 0.7974], ["H", "2i", 0.4295, 0.6733, 0.6517], ["H", "2i", 0.415, 0.5425, 0.2776], ["H", "2i", 0.4664, 0.731, 0.1314], ["Mn", "1a", 0, 0, 0], ["C", "2i", 0.0846, 0.3826, 0.089], ["C", "2i", 0.1208, 0.2905, 0.2013], ["C", "2i", 0.1649, 0.8154, 0.3439], ["C", "2i", 0.1737, 0.3589, 0.9639], ["C", "2i", 0.2053, 0.7296, 0.4392], ["C", "2i", 0.242, 0.0435, 0.4931], ["C", "2i", 0.2659, 0.802, 0.5686], ["C", "2i", 0.2836, 0.9572, 0.5939], ["C", "2i", 0.3089, 0.7097, 0.6746], ["O", "2i", 0.0489, 0.1392, 0.1867], ["O", "2i", 0.1318, 0.2185, 0.9153], ["O", "2i", 0.2183, 0.3699, 0.3042], ["O", "2i", 0.2813, 0.4812, 0.9113], ["O", "2i", 0.2935, 1.0049, 0.0589], ["O", "2i", 0.4177, 0.7612, 0.0487], ["O", "2i", 0.4691, 0.3655, 0.7442]], "relaxed_in": "r²SCAN+rVV10", "starting_structure": "a measured one from the Crystallography Open Database"}, "values": {"curie_temperature_K": null, "mean_field_temperature_K": null, "curie_weiss_temperature_K": -0.16, "model_keeps_the_order": false, "magnon_bandwidth_meV": null, "mean_spins_with_what_they_induce_μB": {"Mn": 5.0}, "chief_couplings": [{"pair": "Mn–Mn", "distance_Å": 7.35, "neighbours": 2, "J_meV": -0.01}, {"pair": "Mn–Mn", "distance_Å": 9.08, "neighbours": 2, "J_meV": -0.01}, {"pair": "Mn–Mn", "distance_Å": 10.26, "neighbours": 2, "J_meV": 0.0}]}, "ground_state": {"method": "r²SCAN+rVV10", "program": "dft", "energy_above_hull_meV_per_atom": 94, "magnetic_order": "ferromagnetic", "kind_of_order_is_decided_in_this_method": false}, "notes_on_the_results": {"notes": ["They are fitted to E = −Σ J e·e over pairs of unit vectors, so a positive J favours parallel spins. There are 4 couplings, out to 10.3 Å, which take in those of longer bonds. Of the couplings, 1 is too small to tell from none, and taken as none. The fit misses the energies by 0.00 meV per spin, where those energies span 0.04 meV per spin.", "All of one atom's couplings add up to: Mn −0.04 meV.", "Cooled in UppASD, the model ends in another collinear order, 0.04 meV per spin below this order. In that state the Mn–Mn pairs at 7.35 Å that are parallel in this order have a mean cosine of −1.00, and the Mn–Mn pairs at 9.08 Å that are parallel in this order have a mean cosine of −1.00.", "In a classical Monte Carlo (UppASD) the cooled state orders at 0.08 K, against 0.16 K in mean field. Since that state isn't the collinear order that was calculated, neither of its temperatures is given as a value. In one direction its order has next to no stiffness, since its layers or chains are hardly coupled or since couplings cancel, and a lone layer or chain of such spins never quite orders. So the Monte Carlo's figure is only an estimate: the temperature at which the order spreads across the finite sample that was simulated, or across one of its layers. Whether and where the real crystal orders would depend on its anisotropy and on quantum fluctuations, which are left out.", "The remaining notes are on the crystal's structure and ground state.", "Its volume ends 6% smaller than in the measured structure from which it began. The calculation leaves out thermal and zero-point expansion.", "The magnetic order is undecided, since the lowest states are too close to rank with confidence. The spins lie 7.4 Å or more apart and hardly couple, so they would be paramagnetic at all but the lowest temperatures."]}, "run_times": {"this_property": ["r²SCAN+rVV10 single point, 14 runs (142 atoms, spin-polarised): from 17 s (9 k-points) to 87 s (12 k-points) on 16 vCPUs, summing to 9.3 min.", "UppASD, classical Heisenberg Monte Carlo temperature scan with the model's ground state (1 spin and 3 couplings per cell, supercells of some thousands of spins): 51 s on 16 vCPUs (AMD EPYC).", "Together these used 2.7 vCPU-hours."]}}